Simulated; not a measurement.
{"formula": "Y5RuAu4", "space_group": "P4/mmm", "property": "optical response and colour of a metal", "method": {"name": "r²SCAN", "program": "dft", "known_error": "In our tests on 21 metals, its reflectance near 633 nm missed the measured one by 4 percentage points in the median, but by 19 to 28 in copper, TiN and AuAl₂, and in an earlier test by 38 in VN."}, "notes": ["The spectrum is that of independent particles, without local fields or spin–orbit coupling. The free electrons' damping isn't calculated, but taken as 0.1 eV. The transitions between bands are smeared by 0.1 eV, and their lifetimes, which would smooth peaks and dips, are left out.", "A reflectance is a flat surface's at normal incidence, and the colour is that of its mirror reflection in daylight. They and ε are means over polarisations. The film is free-standing and has that mean ε, and the sunlight is AM1.5G. The sphere is far smaller than the wavelength, and a value for a range is a mean over photon energy. The dip is the lowest clear local minimum from 390 to 750 nm, and its place is only rough.", "r²SCAN puts the filled d bands of Au too high, so any transitions from them begin too low, in a true metal by some tenths of an eV.", "The lowest plasmon is taken as the first energy at which ε₁ rises through zero with an ε₂ under 2, or under 5 if that zero is sharp. The strongest peak of energy loss can lie far higher. Over 8 eV ε₁ often grazes zero, so the plasmon can be many eV wide, and another zero could have counted. Its energy hasn't been tested against measurement."], "values": {"unscreened_plasma_energy_of_free_electrons_eV": 4.72, "least_unscreened_plasma_energy_over_polarisations_eV": 4.44, "polarisation_of_plasmon_and_onset": "none, as they are those of the mean ε", "lowest_plasmon_eV": 12.1, "interband_onset_eV": null, "reflectance_percent": {"450 nm": 35, "550 nm": 49, "633 nm": 50, "650 nm": 51}, "permittivity_at_633_nm": {"ε1": -3.0, "ε2": 9.8}, "dip_in_reflectance": {"wavelength_nm": 410, "reflectance_percent": 30}, "interband_ε2": {"0.5 eV": 81, "0.75 eV": 42, "1 eV": 23, "1.25 eV": 14, "1.5 eV": 11, "2 eV": 9.7, "3 eV": 6.6, "5 eV": 8.3}, "plasmonic_quality_−ε1/ε2_at_633_nm": 0.31, "colour_CIELAB": {"L*": 74, "a*": -2, "b*": 14, "C*": 14}, "sunlight_absorbed_by_an_opaque_piece_percent": 40, "daylight_through_a_10_nm_film_percent": 43, "width_of_hyperbolic_range_eV": 0.0, "absorption_of_a_small_sphere_in_water_um2_per_um3": {"400 to 700 nm": 27, "700 to 1350 nm": 7.5}, "mean_interband_ε2_from_800_to_2500_nm": 29}, "structure": {"cell": {"a": 3.523, "c": 17.98}, "sites": [["Y", "1a", 0, 0, 0], ["Y", "2g", 0, 0, 0.2041], ["Y", "2g", 0, 0, 0.4088], ["Ru", "1d", 0.5, 0.5, 0.5], ["Au", "2h", 0.5, 0.5, 0.1008], ["Au", "2h", 0.5, 0.5, 0.3055]], "relaxed_in": "r²SCAN", "starting_structure": "a calculated one from the Alexandria database"}, "ground_state": {"method": "r²SCAN", "program": "dft", "energy_above_hull_meV_per_atom": 33, "magnetic_order": "none"}, "notes_on_the_results": {"notes": ["The free electrons' plasma energy is 4.72 eV (4.9 across c and 4.4 along c). The mean ε₁ first rises through zero at 2.62 eV, but with an ε₂ of 7.4 that is too damped to count as a plasmon. The lowest zero that is sharp, or has little loss, is the plasmon at 12.10 eV.", "Up to 8 eV, the mean ε₂ of the transitions between bands has a local peak of 9.9 at 3.8 eV. It is already over 1 at 0.3 eV, the lowest energy that is looked at, so no onset is given. A clear window, in which it stays under 1 just above the plasmon, is looked for only where the plasmon lies under 5 eV.", "At 633 nm, by axis, ε is −1.2 + 9.7i across c and −6.7 + 9.9i along c. Depending on the polarisation, it reflects 45% across c and 60% along c, a contrast of 15 points.", "Between 0.5 and 5 eV, a small sphere of it in water absorbs with its most prominent peak at 2.44 eV, where its cross-section for each volume is 32 μm² per μm³ and ε is −1.6 + 6.0i for the polarisation that absorbs most. By 5 eV that cross-section has risen further, to 50. The sphere's plasmon needs ε₁ near −3.5 and a small ε₂.", "From 5.15 eV to 5.71 eV, ε₁ is negative for one polarisation and positive for another, and that is the widest of several such stretches. But to count as hyperbolic it has to be larger in size than ε₂ in both, and no such range is 0.05 eV wide. Within that stretch it comes nearest at 5.31 eV, where ε is −0.47 + 7.9i across c and 0.47 + 7.6i along c."]}, "run_times": {"this_property": ["r²SCAN single point with independent-particle optics (10 atoms, 288 k-points, 171 bands, k·p interpolation between the k-points): 2.9 min on 4 vCPUs (Intel Xeon)."]}}